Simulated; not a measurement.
{"formula": "BiClF8", "space_group": "P-1", "property": "refractive index and optical absorption", "method": {"name": "r²SCAN+rVV10 by independent particles, moved to HSE06's gap, without excitons, local fields, phonons or spin–orbit coupling", "program": "dft", "known_error": "In our tests on three crystals of molecules or rare-gas atoms the refractive index was 6 to 9% too high, partly because their relaxed cells are denser than the measured ones."}, "notes": ["Local fields, which are strong in a molecule or a molecular ion, would lower the index most along its bonds, and can halve the birefringence. If p, d or f levels of Bi form a band edge, spin–orbit coupling mixes them, which can brighten a weak or forbidden transition, though not one that parity forbids, and can shrink the spread between polarisations.", "The onsets rest on HSE06's gap, which is too narrow in such crystals, and leave out excitons, which lower a real edge and so take back much of that error, or reverse it. In our two tests, that gap lay 0.3 and 0.4 eV above the measured edge of absorption.", "The remaining notes are on the crystal's structure and ground state.", "In a crystal of molecules, the gap in r²SCAN+rVV10 was typically 35 to 45% narrower than by G₀W₀ in our tests."], "structure": {"cell": {"a": 4.977, "b": 5.603, "c": 10.433, "alpha": 91.2, "beta": 96.14, "gamma": 93.53}, "sites": [["Bi", "1a", 0, 0, 0], ["Bi", "1b", 0, 0, 0.5], ["Cl", "2i", 0.4292, 0.4003, 0.253], ["F", "2i", 0.1103, 0.7134, 0.4099], ["F", "2i", 0.1205, 0.2167, 0.3565], ["F", "2i", 0.1825, 0.8345, 0.1476], ["F", "2i", 0.1908, 0.3238, 0.0669], ["F", "2i", 0.2971, 0.9395, 0.8936], ["F", "2i", 0.3579, 0.0431, 0.605], ["F", "2i", 0.3572, 0.4623, 0.8274], ["F", "2i", 0.3993, 0.5459, 0.6103]], "relaxed_in": "r²SCAN+rVV10", "starting_structure": "a measured one from the Crystallography Open Database"}, "values": {"refractive_index_at_long_wavelengths": 1.64, "electronic_permittivity": 2.68, "refractive_index_at_589_nm": 1.66, "refractive_index_at_589_nm_by_polarisation": {"at 25° from b": 1.55, "at 29° from a": 1.69, "at 7° from c": 1.75}, "birefringence_at_long_wavelengths": 0.183, "birefringence_at_589_nm": 0.195, "abbe_number": 32, "onset_of_direct_absorption_at_1_per_μm_eV": 4.54, "onset_above_band_gap_eV": 0.2, "onset_of_direct_absorption_at_10_per_μm_eV": 5.49, "direct_absorption_at_589_nm_per_μm": 0, "efficiency_of_an_ideal_solar_cell_0.5_μm_thick_by_direct_absorption_percent": 0.0}, "ground_state": {"method": "r²SCAN+rVV10", "program": "dft", "energy_above_hull_meV_per_atom": 0, "magnetic_order": "none"}, "notes_on_the_results": {"notes": ["Every transition is moved up by 1.40 eV, which makes the least direct gap 4.33 eV, as in HSE06. That is also its band gap.", "The transition across r²SCAN+rVV10's least direct gap, at Γ, is forbidden or nearly so: its Kane energy 2|p|²/m is under 0.01 eV. No transition at that point up to 3.0 eV higher has a mean Kane energy of 1 eV.", "Some polarisation reaches 1 per μm at 4.47 eV, and at 5.32 eV all of them do, a spread of 0.85 eV. The first polarisation lies at 29° from c and the last at 3° from b, 63° apart. In between, the strongest absorption falls back to 0.09 per μm, at 5.07 eV.", "Up to 11 eV, the mean ε₂, smoothed by 0.1 eV, has 5 peaks, of which the lowest in energy and the most prominent are 0.39 at 4.8 eV, 2.0 at 6.0 eV, 2.2 at 7.2 eV and 5.3 at 8.2 eV.", "The remaining notes are on the crystal's structure and ground state.", "Its volume ends 6% smaller than in the measured structure from which it began. The calculation leaves out thermal and zero-point expansion.", "An estimate puts this formula's other structure higher. It rests on a stored DFT result in the DFT code's r²SCAN, shifted by a fit to the scale of the DFT code's r²SCAN+rVV10. Only the shift depends on a structure that a learned potential relaxed."]}, "run_times": {"this_property": ["HSE06 single point with band energies (20 atoms, 32 k-points, bands at 5 k-points): 26 s on 16 vCPUs (AMD EPYC).", "r²SCAN+rVV10 single point with independent-particle optics (20 atoms, 60 k-points, 30-point k-mesh for the optics, 140 bands, k·p interpolation between the k-points): 22 s on 16 vCPUs (AMD EPYC).", "r²SCAN+rVV10 single point with independent-particle optics (20 atoms, 60 k-points, 1 k-point for the optics, 32 empty bands): 12 s on 16 vCPUs (AMD EPYC).", "Together these used 16 vCPU-minutes."]}}